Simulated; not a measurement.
{"step": "Ta(NH3)Cp(CO)* → TaCp(CO)* + NH3*", "abbreviations": {"Cp": "cyclopentadienyl, C5H5"}, "face": "ε-TaN(10-11)", "about": "Part of a network of reactions for the thermal atomic layer deposition of TaN on itself. The slab was cut from the crystal at rev-vdW-DF2's lattice (a = 5.210, c = 2.913 Å), and is 9.2 Å thick, with its lowest 58% of atoms held and N outermost. In rev-vdW-DF2 it had the lowest surface energy of 12 endings with the film's own formula, of 4 low-index faces that aren't polar, each in its smallest cell. In rev-vdW-DF2's tests of this slab with Cl, CO and an adatom, a finer k-mesh than the energies' moved an energy of adsorption by up to 0.02 eV (0.7%), a wider cell (where the site was the same) by 0.006 eV (0.3%), and more held layers by 0.03 eV (1.1%), where the percentages are of those energies' mean size. Vibrations are taken on a rigid slab, so by the reduced mass the stretch of a bond to one of its N, other than H's, can be a quarter or more too low. The film is taken to be this form of the crystal, though it may grow in another, or be amorphous.", "method": "Plane-wave PAW DFT in our DFT code. rev-vdW-DF2 made the structures and vibrations, from starts that learned potentials proposed, and r²SCAN+rVV10, optB88-vdW and RPBE are single points on those structures. optB88-vdW is close kin to rev-vdW-DF2, so their agreement shows little, and RPBE has no dispersion, so it binds large fragments too weakly. A star marks what is adsorbed. Each fragment is alone in its cell on a clean face, where a film that grows is crowded and rough. Energies are electronic, with no zero-point energy unless they say so. The slab is Ta48N48, with its lowest 56 atoms held, in a cell of 1.12 nm² by 27.5 Å, with a dipole correction. Its k-mesh is 2×2 shifted for structures and 3×3 shifted for energies, which are extrapolated from a Gaussian smearing of 0.2 eV. Each energy had a search for lower electronic states. rev-vdW-DF2's also tested for a magnet, and the other methods have spin only where it found one. Wavenumbers are with the slab held still, so by the reduced mass the stretch of a bond to one of its atoms is too low, by up to about half where that atom is much the lighter. Reactants and products are each at their lowest found, and apart, from runs that aren't among those timed here. Atoms count as bonded within 1.22 times the sum of their covalent radii plus 0.1 Å, and hollows of different stacking aren't told apart.", "search": "The learned potential PET-MAD began 18 scans and 40 guesses with the bonds half made, and refined the lowest, which it also tried at 24 other places. Another learned potential climbed from 32 copies of the lowest tops. A second search began from a low pose of Ta(NH3)Cp(CO)* that DFT had relaxed, and DFT also tried pulling that apart. DFT tried 2 of the lowest paths, and a lower one may exist. Moves between sites and conformers are taken to be faster than the step. One calculator jumped between all these structures, which is the likely cause of any warning on its trajectory's energy.", "known_errors": ["Against 15 barriers of small molecules on Ru, Rh, Ir and NiAl, derived from measurements (three are those of functionals that match molecular beams, one of them RPBE), the mean absolute error was 0.41 eV (46% of the mean size) in rev-vdW-DF2, 0.50 (55%) in r²SCAN+rVV10, 0.35 (39%) in optB88-vdW and 0.16 (18%) in RPBE. On average rev-vdW-DF2 put the 7 from the gas 0.56 eV (77%) too low, the 5 splittings on the surface 0.29 eV (31%) too low and the 3 recombinations 0.28 eV (22%) too high. In rev-vdW-DF2, 29 differences between them of over 0.2 eV (0.87 on average) were 58% off, and 86% had the right sign. So rev-vdW-DF2 missed our pass mark (0.2 eV and 25%, with differences under 50% off and 85% right in sign). RPBE met it. Trends between faces are barely tested. No measured case had a halogen, a precursor or a large ligand, or was on Mo or a silicide.", "In all 26 whole reactions that were checked against tabulated enthalpies (of metal halides, carbonyls and RuO₄), all four methods put the way from the gaseous precursor to the film too far uphill, by a mean 1.6 to 1.9 eV a molecule (47% to 57% of the mean size). Their spread doesn't show this error, and how it's shared among the steps is unknown.", "A random 162 steps were searched again on PET-MAD alone, about three times as hard and from another seed. In rev-vdW-DF2 its top was over 0.1 eV lower (about 14% of a typical barrier) in 24, and that much higher in 11. Only 10 of the lower ones were converged saddles that lead to the products, and those were at most 0.5 eV lower.", "As a test of the program alone, VASP made r²SCAN+rVV10 single points on the same structures for 1099 steps of smaller fragments without spin. Its barriers differed from our DFT code's by a mean 0.004 eV (0.6% of their mean size), and by at most 0.03."], "outcome": "The top is a saddle that was converged on DFT's forces, with a negative curvature along its mode. DFT relaxations from its two sides gave the structures before and after it. Those could stop at 0.05 eV/Å, so either may be a shelf and no true minimum.", "top_above_the_reactants_eV": {"rev-vdW-DF2": 0.57, "r²SCAN+rVV10": 0.64, "optB88-vdW": 0.39, "RPBE": -0.1, "range": "0.74 eV, 174% of their mean size (0.25 eV without RPBE)"}, "reaction_energy_eV": {"rev-vdW-DF2": -0.93, "r²SCAN+rVV10": -0.94, "optB88-vdW": -1.08, "RPBE": -1.57, "range": "0.64 eV, 57% of their mean size (0.15 eV without RPBE)", "signs": "agree"}, "rates": {"about": "By transition-state theory, at kT/h over the highest in free energy of the top and the two sides, with no tunnelling, diffusion or count of equivalent paths. Where two fragments meet, a constant is per site, and is to be multiplied by both coverages. The adsorbate's atoms vibrate harmonically on a rigid slab, with imaginary modes and those under 50 cm⁻¹ raised to that, which understates the entropy of what is loosely bound.", "°C": [200, 300, 400], "forward": {"rev-vdW-DF2_zero_point_change_to_the_top_eV": 0.06, "rev-vdW-DF2_prefactor_over_the_top_at_300_°C_per_s": "9.7e+13", "log10_rate_constant_per_s": {"rev-vdW-DF2": [7.2, 8.4, 9.3], "r²SCAN+rVV10": [6.5, 7.8, 8.8], "optB88-vdW": [9.0, 10.0, 10.6], "RPBE": [13.0, 13.1, 13.1], "range": [6.5, 5.3, 4.3], "range_without_RPBE": [2.5, 2.2, 1.8]}}, "backward": {"rev-vdW-DF2_zero_point_change_to_the_top_eV": -0.06, "rev-vdW-DF2_prefactor_over_the_top_at_300_°C_per_s": "6.5e+12", "log10_rate_constant_per_s": {"rev-vdW-DF2": [-2.6, 0.2, 2.1], "r²SCAN+rVV10": [-3.4, -0.5, 1.5], "optB88-vdW": [-2.3, 0.4, 2.3], "RPBE": [-3.5, -0.8, 1.2], "range": [1.2, 1.2, 1.1], "range_without_RPBE": [1.1, 0.9, 0.8]}}}, "in_rev-vdW-DF2": {"apart": {"Ta(NH3)Cp(CO)*": "Ta to 2 N and 4 Ta; C to 1 Ta (×2); C to 3 Ta; H to 1 Ta; C to 2 Ta (×2); O to 1 Ta", "TaCp(CO)*": "Ta to 2 N and 3 Ta; C to 2 Ta; O to 2 Ta", "NH3*": "N to 1 Ta"}, "along_the_path": {"before": {"eV_against_the_top_on_the_structures_mesh": -0.11, "parting_Ta1–N14_Å": 2.42, "bonded": "Ta to 2 N and 3 Ta; C to 2 Ta; O to 2 Ta"}, "top": {"eV_against_the_top_on_the_structures_mesh": 0.0, "parting_Ta1–N14_Å": 3.03, "bonded": "Ta to 2 N and 3 Ta; C to 2 Ta; O to 2 Ta"}, "after": {"eV_against_the_top_on_the_structures_mesh": -1.46, "parting_Ta1–N14_Å": 5.04, "bonded": "Ta to 2 N and 3 Ta; C to 2 Ta; O to 2 Ta; N to 1 Ta"}}, "at_the_top": {"bonds_to_the_slab_Å": {"Ta1–N(s)": [2.03, 2.2], "Ta1–Ta(s)": [2.94, 2.98, 3.06], "C12–Ta(s)": [2.26, 2.31], "O13–Ta(s)": [2.13, 2.21]}, "own_bonds_Å": {"Ta1–C2": 2.48, "Ta1–C4": 2.41, "C2–C4": 1.42, "Ta1–C6": 2.42, "C4–C6": 1.43, "Ta1–C8": 2.47, "C6–C8": 1.42, "Ta1–C10": 2.49, "C2–C10": 1.42, "C8–C10": 1.42, "Ta1–C12": 2.0, "C12–O13": 1.37}, "bader_charge_e": -0.15, "bader_charges_e": {"Ta1": 1.89, "C2": -0.14, "C4": -0.15, "C6": -0.16, "C8": -0.15, "C10": -0.17, "C12": -0.42, "O13": -1.14, "N14": -1.02}, "work_function_eV": {"clean": 4.28, "with_it": 3.45}, "d_band_centre_of_the_bonded_atoms_when_clean_eV": 0.98, "largest_move_of_a_slab_atom_Å": 0.15, "wavenumbers_cm-1": "95i 57 64 76 98 128 138 159 162 168 276 294 299 312 323 345 376 454 516 584 593 603 763 796 815 825 829 867 903 989 998 1037 1050 1075 1114 1116 1234 1349 1355 1412 1416 1592 1614 3078 3132 3138 3149 3161 3277 3400 3454", "structure_Å": "Ta1 0.00 0.00 1.19; C2 1.23 1.35 2.87; H3 2.30 1.50 2.77; C4 0.58 0.27 3.51; H5 1.08 -0.57 4.00; C6 -0.84 0.46 3.41; H7 -1.61 -0.20 3.80; C8 -1.06 1.66 2.68; H9 -2.02 2.08 2.42; C10 0.21 2.20 2.34; H11 0.39 3.14 1.81; C12 1.55 -1.20 0.78; O13 2.91 -1.23 0.65; N14 -0.54 -2.59 2.67; H15 0.43 -2.93 2.63; H16 -1.06 -3.13 1.96; H17 -0.92 -2.85 3.58; Ta(s) -1.80 0.53 -1.24; Ta(s) 0.22 -2.17 -0.84; N(s) 0.26 1.09 -0.71; Ta(s) 2.35 0.48 -0.50; N(s) -1.35 -1.10 0.14; Ta(s) 3.61 -2.18 -1.22"}}, "notes": ["In RPBE the top lies below the reactants or the products, so the barrier is only the rise to the higher of those."], "run_times": ["a search for a fragment's poses with the learned potential PET-MAD (113 atoms): 1,012 s on 16 vCPUs (AMD EPYC).", "a search for a step's saddles with the learned potential PET-MAD, 2 runs (113 atoms): 1,637 to 2,156 s each on 16 vCPUs (AMD EPYC, Intel Xeon).", "rev-vdW-DF2 search for a saddle and its ends in our DFT code, with the learned potential PET-MAD choosing the steps, 3 runs (113 atoms): 1,001 to 1,898 s each on 16 vCPUs (AMD EPYC, Intel Xeon).", "rev-vdW-DF2 relaxation of a slab in our DFT code (96 atoms): 72 s on 16 vCPUs (AMD EPYC).", "rev-vdW-DF2 single point on a slab in our DFT code, with a search for lower electronic states, 3 runs (96 to 113 atoms): 88 to 3,048 s each on 16 vCPUs (AMD EPYC, Intel Xeon).", "r²SCAN+rVV10 single point on a slab in our DFT code, with a search for lower electronic states, 2 runs (96 to 113 atoms): 280 to 425 s each on 16 vCPUs (AMD EPYC, Intel Xeon).", "optB88-vdW single point on a slab in our DFT code, with a search for lower electronic states, 2 runs (96 to 113 atoms): 127 to 128 s each on 16 vCPUs (AMD EPYC, Intel Xeon).", "RPBE single point on a slab in our DFT code, with a search for lower electronic states, 2 runs (96 to 113 atoms): 103 to 189 s each on 16 vCPUs (Intel Xeon).", "searches for saddles and their ends with a learned potential, and not DFT (113 atoms): 41 s on one shared H100.", "rev-vdW-DF2 force constants of an adsorbate by finite differences in our DFT code, 3 runs (113 atoms): 759 to 1,875 s each on 16 vCPUs (AMD EPYC, Intel Xeon)."]}